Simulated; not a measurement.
{"series": "Permittivity and gap: perovskite SrMO₃ with 6 Ca for Sr in 8 formula units, with its cations in a quasi-random order, stress-free", "what_changes": "M", "about": "These values are gathered from the members' own records, and the series may have further members that aren't given here. A pair of members is compared in the methods that have both. The methods disagree on it if two put it in opposite orders, each by more than any stated margin, and it's otherwise too close to tell if one is within that margin. Signs are counted likewise. A percentage is null where the mean size is within the margin. Agreement between methods doesn't show that they're right.", "quantities": [{"quantity": "1000 over the mean static permittivity", "methods_and_checks": [{"for": ["Hf", "Zr"], "about": "DFT in VASP at 0 K, in small ordered cells, from structures that the learned potential PET-MAD proposed. Each functional has its own relaxations. A ferroelectric cell's permittivity is that of one frozen domain. So a dopant or strain that makes it more polar can lower it here, and yet raise it at room temperature, by bringing the Curie point nearer. No such permittivity has a check against measurements. Of the checks against measurements that bear on such cells, r²SCAN+rVV10 passed 2 and missed 1, as the members' records say. It missed the check of changes with doping and alloying. A doped cell is one arrangement in one shape of cell, either of which can decide the sign of a change."}, {"for": ["Ti"], "about": "DFT in VASP at 0 K, in small ordered cells, from structures that the learned potential PET-MAD proposed. Each functional has its own relaxations. A ferroelectric cell's permittivity is that of one frozen domain. So a dopant or strain that makes it more polar can lower it here, and yet raise it at room temperature, by bringing the Curie point nearer. No such permittivity has a check against measurements. Of the checks against measurements that bear on such cells, r²SCAN+rVV10 passed 2 and missed 3, as the members' records say. It missed the check of changes with doping and alloying. A doped cell is one arrangement in one shape of cell, either of which can decide the sign of a change. Undoped SrTiO₃ is slightly ferroelectric here in r²SCAN+rVV10 and PBEsol, but not in the LDA, so a change that undoes this can raise its permittivity. The real crystal isn't polar even when cold, because of its ions' quantum motion, which is left out here."}], "members": [{"member": "Hf", "note": "As the cell repeats, its remaining Sr atoms form endless rows of sites under 4 Å apart.", "r²SCAN+rVV10": 36.8, "PBEsol": 33.0, "LDA": 35.3}, {"member": "Ti", "note": "As the cell repeats, its remaining Sr atoms form endless rows of sites under 4 Å apart. Its own record lists a doubt.", "r²SCAN+rVV10": 8.0}, {"member": "Zr", "note": "As the cell repeats, its remaining Sr atoms form endless rows of sites under 4 Å apart.", "r²SCAN+rVV10": 28.5, "PBEsol": 25.8, "LDA": 29.0}]}, {"quantity": "the permittivity between fields of ±1 MV/cm along the most polarisable axis", "methods_and_checks": [{"for": ["Hf", "Zr"], "about": "DFT in VASP at 0 K, in small ordered cells, from structures that the learned potential PET-MAD proposed. Each functional has its own relaxations. For such cells it has no check against measurements. A doped cell is one arrangement in one shape of cell, either of which can decide the sign of a change."}, {"for": ["Ti"], "about": "DFT in VASP at 0 K, in small ordered cells, from structures that the learned potential PET-MAD proposed. Each functional has its own relaxations. Of the checks against measurements that bear on such cells, r²SCAN+rVV10 passed none and missed 1, as the members' records say. A doped cell is one arrangement in one shape of cell, either of which can decide the sign of a change."}], "members": [{"member": "Hf", "note": "As the cell repeats, its remaining Sr atoms form endless rows of sites under 4 Å apart.", "r²SCAN+rVV10": 32.6, "PBEsol": 37.8, "LDA": 35.4}, {"member": "Ti", "note": "As the cell repeats, its remaining Sr atoms form endless rows of sites under 4 Å apart. Its own record lists a doubt."}, {"member": "Zr", "note": "As the cell repeats, its remaining Sr atoms form endless rows of sites under 4 Å apart.", "r²SCAN+rVV10": 44.4, "PBEsol": 51.6, "LDA": 44.9}]}, {"quantity": "the gap, in eV", "methods_and_checks": ["DFT in VASP at 0 K, in small ordered cells, from structures that the learned potential PET-MAD proposed. Each functional has its own relaxations, but for the hybrids and any G₀W₀, which are on the r²SCAN+rVV10 structures. Of the checks against measurements that bear on such cells, HSE06 passed 1 and missed none, as the members' records say. A doped cell is one arrangement in one shape of cell, either of which can decide the sign of a change."], "members": [{"member": "Hf", "note": "As the cell repeats, its remaining Sr atoms form endless rows of sites under 4 Å apart.", "r²SCAN+rVV10": 4.98, "PBEsol": 4.38, "LDA": 4.35, "HSE06": 6.09, "dielectric-dependent hybrid": 6.61}, {"member": "Ti", "note": "As the cell repeats, its remaining Sr atoms form endless rows of sites under 4 Å apart. Its own record lists a doubt.", "r²SCAN+rVV10": 2.75, "PBEsol": 2.36, "LDA": 2.36, "HSE06": 3.92, "dielectric-dependent hybrid": 3.9}, {"member": "Zr", "note": "As the cell repeats, its remaining Sr atoms form endless rows of sites under 4 Å apart.", "r²SCAN+rVV10": 4.52, "PBEsol": 3.96, "LDA": 3.98, "HSE06": 5.62, "dielectric-dependent hybrid": 6.03}], "agreement": {"margin": 0.02, "all methods": {"on_each_member's_sign": {"agree": 3, "disagree": 0}, "on_each_pair's_order": {"agree": 3, "disagree": 0}}, "PBEsol against r²SCAN+rVV10": {"on_each_member's_sign": {"agree": 3, "disagree": 0}, "on_each_pair's_order": {"agree": 3, "disagree": 0}, "mean_difference": -0.517, "mean_absolute_difference_as_percent_of_the_mean_size": 12.7}, "LDA against r²SCAN+rVV10": {"on_each_member's_sign": {"agree": 3, "disagree": 0}, "on_each_pair's_order": {"agree": 3, "disagree": 0}, "mean_difference": -0.52, "mean_absolute_difference_as_percent_of_the_mean_size": 12.7, "mean_absolute_difference_in_changes_between_members_as_percent_of_their_mean_size": 10.8}, "HSE06 against r²SCAN+rVV10": {"on_each_member's_sign": {"agree": 3, "disagree": 0}, "on_each_pair's_order": {"agree": 3, "disagree": 0}, "mean_difference": 1.13, "mean_absolute_difference_as_percent_of_the_mean_size": 27.6, "mean_absolute_difference_in_changes_between_members_as_percent_of_their_mean_size": 3.1}, "dielectric-dependent hybrid against r²SCAN+rVV10": {"on_each_member's_sign": {"agree": 3, "disagree": 0}, "on_each_pair's_order": {"agree": 3, "disagree": 0}, "mean_difference": 1.43, "mean_absolute_difference_as_percent_of_the_mean_size": 35.0, "mean_absolute_difference_in_changes_between_members_as_percent_of_their_mean_size": 21.5}}}]}